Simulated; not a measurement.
{"formula": "C9H6INO", "space_group": "P2_1/c", "property": "orbital make-up of the electronic states", "method": {"name": "r²SCAN+rVV10, with Löwdin's projections of the states", "program": "our DFT code", "known_error": "In our tests on 61 crystals, our DFT code and VASP agreed within 0.05 eV on a centre and 1 point on a share nine times in ten, but another choice of orbitals often changes a share by 10 to 60% of itself, and typically moves a centre by 0.1 eV, or by 0.3 for an early metal's d and 0.7 for a metal's p."}, "notes": ["Our DFT code projects the states on free atoms' orbitals, made orthogonal by Löwdin's method, and our own script averages over energy, so counts and shares are approximate.", "A shell's centre is the mean energy of the middle 80% of its filled states, over all its element's atoms, and its marks are the means around their 10% and 90% points. Its count includes its share of the bonds, so a formally empty shell has one too.", "Energies are from the valence-band top, and states are counted down to −12 eV. A shell may have gaps between its marks, so its centre is a mean and needn't be a level. Weight in a distant band can pull a mark far out, and the centre too.", "The shares of the highest filled and the lowest empty state are means over any states that are degenerate with them. Those within 0.3 eV can differ, since a flatter band nearby can outweigh that state.", "The rest of the states lies in shells that aren't named, such as most elements' outer s, or in no orbital, as between the atoms.", "These states are calculated without spin–orbit coupling, which would split I 5p.", "The remaining notes are on the crystal's structure and ground state.", "In a crystal of molecules, the gap in r²SCAN+rVV10 was typically 35 to 45% narrower than by G₀W₀ in our tests."], "caution": "Some of these results are doubtful; see the notes after them.", "structure": {"cell": {"a": 7.108, "b": 8.162, "c": 15.089, "beta": 112.15}, "sites": [["C", "4e", 0.1336, 0.1997, 0.417], ["C", "4e", 0.1503, 0.2122, 0.9967], ["C", "4e", 0.183, 0.5591, 0.8463], ["C", "4e", 0.1922, 0.0335, 0.4268], ["C", "4e", 0.2149, 0.2115, 0.5856], ["C", "4e", 0.2432, 0.7199, 0.8563], ["C", "4e", 0.2632, 0.5424, 0.019], ["C", "4e", 0.3158, 0.7076, 0.4473], ["C", "4e", 0.3275, 0.7077, 0.0285], ["H", "4e", 0.0782, 0.2546, 0.3465], ["H", "4e", 0.1123, 0.0834, 0.9929], ["H", "4e", 0.1297, 0.4989, 0.7771], ["H", "4e", 0.226, 0.2276, 0.1509], ["H", "4e", 0.241, 0.7084, 0.2953], ["H", "4e", 0.3676, 0.5818, 0.4536], ["O", "4e", 0.3094, 0.5155, 0.1796], ["N", "4e", 0.264, 0.0518, 0.5968], ["I", "4e", 0.4635, 0.659, 0.6575]], "relaxed_in": "r²SCAN+rVV10", "starting_structure": "a measured one from the Crystallography Open Database"}, "values": {"filled_shells": {"C 2p": {"electrons_per_atom": 2.8, "centre_eV": -5.33, "lower_mark_eV": -9.7, "upper_mark_eV": -1.6}, "H 1s": {"electrons_per_atom": 0.7, "centre_eV": -6.36, "lower_mark_eV": -10.0, "upper_mark_eV": -3.9}, "O 2p": {"electrons_per_atom": 4.5, "centre_eV": -2.9, "lower_mark_eV": -7.5, "upper_mark_eV": -0.2}, "N 2p": {"electrons_per_atom": 2.3, "centre_eV": -7.03, "lower_mark_eV": -10.1, "upper_mark_eV": -3.3}, "I 5p": {"electrons_per_atom": 4.8, "centre_eV": -1.75, "lower_mark_eV": -4.7, "upper_mark_eV": -0.3}}, "shares_within_0.3_eV_of_the_valence_band_top_percent": {"C 2p": 42, "O 2p": 32, "I 5p": 20, "N 2p": 4, "the rest": 1}, "shares_within_0.3_eV_of_the_conduction_band_bottom_percent": {"C 2p": 70, "N 2p": 15, "O 2p": 8, "I 5p": 2, "the rest": 4}, "shares_of_the_highest_filled_state_percent": {"C 2p": 42, "O 2p": 31, "I 5p": 20, "N 2p": 6, "the rest": 1}, "shares_of_the_lowest_empty_state_percent": {"C 2p": 73, "N 2p": 13, "O 2p": 8, "I 5p": 1, "the rest": 5}}, "ground_state": {"method": "r²SCAN+rVV10", "program": "our DFT code", "energy_above_hull_meV_per_atom": 395, "magnetic_order": "none"}, "notes_on_the_results": {"notes": ["What a shell has below the lowest energy that is counted, as in the 2s bands of N, O and F, is left out, so its count can be short. That limit may run through a band here, so the marks and centres of H 1s and N 2p may depend on it."]}, "run_times": {"this_property": ["Our DFT code, r²SCAN+rVV10 single point with density of states (72 atoms, 36 k-points, 224-point k-mesh for the density of states): 4.3 min on 16 vCPUs (Intel Xeon)."]}}